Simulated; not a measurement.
{"formula": "Ba2MgZnAs4", "space_group": "I-4m2", "property": "relaxed structure and formation energy", "method": {"name": "r²SCAN+rVV10", "program": "dft", "known_error": "On compounds with a large volume per atom in our tests, it missed measured formation enthalpies by 0.06 eV per atom and volumes by 1.7% on average. Its competing phases and elements may have used any of our builds. Put on one zero, their energies agreed within 0.13 meV per atom in nine of ten, but about one magnetic run in fifty ended in another state."}, "notes": ["A learned potential took the relaxation's first steps, and DFT finished it. No distortion of lower symmetry was looked for, except any that an order of spins or orbitals brings, so the crystal may be unstable against one.", "The hull is built from a list of measured and predicted phases of these elements, in the same method. Most of those were relaxed by a learned potential and then loosely by DFT, which in a few left the potential's cell as it was.", "A label such as As1 counts that element's sites, in the structure's order.", "The formation energy is relative to bcc Ba, hcp Mg, hcp Zn and grey As.", "Our list of phases has no other structure of this formula, so none was compared."], "caution": "Some of these results are doubtful; see the notes after them.", "values": {"formation_energy_eV_per_atom": -0.934, "energy_above_hull_meV_per_atom": 63, "cohesive_energy_eV_per_atom": 3.46, "band_gap_eV": 0.0, "states_at_fermi_level_per_eV_per_atom": 0.16, "unenhanced_sommerfeld_coefficient_mJ_per_K2_per_mol_of_atoms": 0.37, "density_g_per_cm3": 5.41, "volume_Å3_per_atom": 25.46, "magnetic_order": "none", "dimensions_of_bonding": 3, "is_polar": false, "nearest_neighbours_Å": {"Mg–As": 2.6, "Zn–As": 2.6, "As–As": 2.93, "Ba–As": 3.34}, "neighbours": {"Ba": "8 As (2 at 3.34, 2 at 3.35 and 4 at 3.41 Å)", "Mg": "4 As at 2.60 Å and 4 Zn at 2.93 Å [MgAs₄ tetrahedron]", "Zn": "4 As at 2.60 Å and 4 Mg at 2.93 Å [ZnAs₄ tetrahedron]", "As1": "2 Mg at 2.60 Å, 2 Zn at 2.60 Å and 4 Ba at 3.41 Å", "As2": "4 As at 2.93 Å and 4 Ba (2 at 3.34 and 2 at 3.35 Å)"}, "shortest_distances_of_other_pairs_Å": {"Ba–Mg": 3.89, "Ba–Zn": 3.89}, "lowest_mixture_of_other_formulas": [{"formula": "BaAs2", "space_group": "Pc", "share_of_atoms": 0.375, "formation_energy_eV_per_atom": -0.992, "structure_is_from": "the Materials Project"}, {"formula": "BaMg2As2", "space_group": "P-3m1", "share_of_atoms": 0.312, "formation_energy_eV_per_atom": -1.154, "structure_is_from": "the Materials Project"}, {"formula": "BaZn2As2", "space_group": "Pnma", "share_of_atoms": 0.312, "formation_energy_eV_per_atom": -0.846, "structure_is_from": "the Materials Project"}], "energy_above_that_mixture_meV_per_atom": 63}, "structure": {"cell": {"a": 4.15, "c": 23.654}, "sites": [["Ba", "4e", 0, 0, 0.1108], ["Mg", "2c", 0, 0.5, 0.25], ["Zn", "2d", 0, 0.5, 0.75], ["As", "4e", 0, 0, 0.3161], ["As", "4f", 0, 0.5, 0.5002]], "relaxed_in": "r²SCAN+rVV10", "before_relaxation": {"source": "a calculated one from the Open Quantum Materials Database", "space_group": "I-4m2", "cell": {"a": 4.199, "c": 23.94}, "sites": [["Ba", "4e", 0, 0, 0.1108], ["Mg", "2c", 0, 0.5, 0.25], ["Zn", "2d", 0, 0.5, 0.75], ["As", "4e", 0, 0, 0.3162], ["As", "4f", 0, 0.5, 0.5003]]}}, "notes_on_the_results": {"notes": ["The states at the Fermi level are averaged over about 0.1 eV. Its bands overlap so little that this average may be what gives it most of them, so they and the Sommerfeld coefficient are only rough.", "Through its 8 As, Ba shares faces with 5 Ba, edges with 2 Mg and 2 Zn, and corners with 8 Ba, 4 Mg and 4 Zn. Through its 4 As, Mg shares edges with 4 Ba and 4 Zn, and corners with 8 Ba and 4 Mg (Mg–As–Mg 106°). Through its 4 As, Zn shares edges with 4 Ba and 4 Mg, and corners with 8 Ba and 4 Zn (Zn–As–Zn 106°).", "No moments survive from a start with parallel spins.", "It has no gap, as the valence and conduction bands overlap, by at least 0.14 eV.", "Its bands, in r²SCAN+rVV10, touch or overlap only slightly, and that functional can close a real gap."]}, "run_times": {"relaxation_and_ground_state": ["The learned potential PET-MAD, first guess at the structure, which DFT may not use (8 atoms): 15 s on 4 vCPUs (AMD EPYC).", "r²SCAN+rVV10 single point, 4 runs (8 atoms): from 13 s (144 k-points, light settings) to 30 s (576 k-points) on 4 vCPUs (AMD EPYC), summing to 81 s.", "r²SCAN+rVV10 relaxation (8 atoms, 243 k-points, 5 steps): 20 s on 16 vCPUs (AMD EPYC).", "r²SCAN+rVV10 single point with band energies, 2 runs (8 atoms, 256 k-points): 26 s (bands at 347 k-points) and 30 s (bands at 106 k-points) on 16 vCPUs (AMD EPYC).", "r²SCAN+rVV10 single point with band energies, 2 runs (8 atoms, 256 k-points): 30 s (bands at 55 k-points) and 34 s (bands at 59 k-points) on 4 vCPUs (AMD EPYC).", "Together these used 31 vCPU-minutes."]}}